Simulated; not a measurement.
{"formula": "CaPtCd2", "space_group": "Pnma", "property": "orbital make-up of the electronic states", "method": {"name": "r²SCAN, with Löwdin's projections of the states", "program": "our DFT code", "known_error": "In our tests on 61 crystals, our DFT code and VASP agreed within 0.05 eV on a centre and 1 point on a share nine times in ten, but another choice of orbitals often changes a share by 10 to 60% of itself, and typically moves a centre by 0.1 eV, or by 0.3 for an early metal's d and 0.7 for a metal's p."}, "notes": ["Our DFT code projects the states on free atoms' orbitals, made orthogonal by Löwdin's method, and our own script averages over energy, so counts and shares are approximate.", "A shell's centre is the mean energy of the middle 80% of its filled states, over all its element's atoms, and its marks are the means around their 10% and 90% points. Its count includes its share of the bonds, so a formally empty shell has one too.", "In our tests against measurement (in arXiv:1505.05245 and arXiv:2007.11150), r²SCAN put the d states of Zn and Cd 1.6 to 3.2 eV too high.", "Energies are from the Fermi level, and states are counted down to −12 eV, or −17 for Cd 4d. A shell may have gaps between its marks, so its centre is a mean and needn't be a level. Weight in a distant band can pull a mark far out, and the centre too.", "Densities of states are of both spins, and are converged to about 5%, except beside narrow peaks and in dips. Those at the Fermi level are averaged over about 0.1 eV, so beside a steep edge they take in its tail.", "The empty d shell of Ca is projected on for the shares, and not for the counts.", "The d shell of Ca is wide enough to take in part of the neighbours' states, so its weight at the Fermi level can be too high.", "These states are calculated without spin–orbit coupling, which would split Pt 5d."], "caution": "Some of these results are doubtful; see the notes after them.", "structure": {"cell": {"a": 7.96, "b": 8.172, "c": 5.507}, "sites": [["Ca", "4c", 0.0335, 0.25, 0.0979], ["Pt", "4c", 0.3773, 0.25, 0.891], ["Cd", "8d", 0.1715, 0.0553, 0.5997]], "relaxed_in": "r²SCAN", "starting_structure": "a calculated one from the Materials Cloud three-dimensional crystals database, as copied in the data set Massive Atomic Diversity"}, "values": {"filled_shells": {"Pt 5d": {"electrons_per_atom": 9.5, "centre_eV": -3.04, "lower_mark_eV": -4.1, "upper_mark_eV": -2.2}, "Cd 4d": {"electrons_per_atom": 10.0, "centre_eV": -9.07, "lower_mark_eV": -9.4, "upper_mark_eV": -8.7}}, "states_at_the_fermi_level_per_eV_per_atom": 0.46, "mean_states_per_eV_per_atom_in_ranges_from_the_fermi_level": {"−1.5 to 0 eV": 0.37, "−0.3 to 0 eV": 0.44, "0 to 0.3 eV": 0.42, "0 to 1.5 eV": 0.4}, "shares_at_the_fermi_level_percent": {"Ca 3d": 23, "Pt 5d": 11, "Cd 4d": 1, "the rest": 66}, "states_at_the_fermi_level_per_eV_per_atom_of_its_element": {"Ca 3d": 0.41, "Pt 5d": 0.19, "Cd 4d": 0.008}}, "ground_state": {"method": "r²SCAN", "program": "our DFT code", "energy_above_hull_meV_per_atom": 7, "magnetic_order": "none"}, "notes_on_the_results": {"notes": ["Within 1.5 eV of the Fermi level the density of states, per eV and atom and averaged over about 0.1 eV, is highest (0.53) at the upper end of that range. Within 1.5 eV of the Fermi level it is lowest (0.19) at +0.65 eV.", "The rest of the states lies in shells that aren't named, such as most elements' outer s, or in no orbital, as between the atoms. At the Fermi level it is so large that the named shells are a poor description. Most metals' empty p shells aren't projected on, so their neighbours' counts and shares take in part of that weight.", "The remaining notes are on the crystal's structure and ground state.", "The crystal lies 7 meV per atom above another structure of this formula, one built by analogy with a form of BaPtCd₂, in space group Cmcm."]}, "run_times": {"this_property": ["Our DFT code, r²SCAN single point with density of states, 2 runs (16 atoms, 175 k-points, 864-point k-mesh for the density of states): 59 to 64 s each on 16 vCPUs (AMD EPYC).", "Of these, the runs added for the analysis of the shells (methods run: r²SCAN) used 16 vCPU-minutes.", "Of these, the runs added for the analysis of the Fermi level (methods run: r²SCAN) used 17 vCPU-minutes.", "A calculation may also rest on runs that weren't added for it."]}}